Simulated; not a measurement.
{"formula": "TbMn4Al8", "space_group": "I4/mmm", "property": "surface energy and work function", "of": {"face": "(1 1 0)", "terminations": ["2 Mn, with 2 Al at 0.99 Å beneath it as cut", "2 Al, with 2 Al at 0.76 Å and TbMn2 at 2.15 Å beneath it as cut"]}, "method": {"name": "r²SCAN on a slab", "program": "our DFT code", "known_error": "In our r²SCAN tests on four faces of Fe and Ni, work functions were 0.25 to 1.0 eV too low, and Fe's mean surface energy matched measurement; other magnets' are untested."}, "notes": ["The slab was started in the crystal's magnetic order, and no other was tried at the face.", "The surface stress is rough: in our test on one face of a metal, it went from 0.8 to 1.9 N/m with the mesh and the thickness.", "The moments are sizes, for each element's outermost atoms, however deep those lie. Each is within a sphere whose radius is about 0.4 of its atom's shortest bond, so a change in that bond at the face changes the value by that alone.", "The cut breaks 31.2 Al–Al (2.81 to 3.23 Å), 25.0 Mn–Al (2.57 to 2.69 Å) and 6.2 Tb–Mn (3.39 Å) bonds per nm², for the two new faces together.", "The slab's two sides differ, so its energy and stress are their means, and any pair of numbers is in the order of the terminations.", "The slab is bare and stoichiometric. A learned potential (PET-OMat) chose its cut and starting positions, from which r²SCAN relaxed it, with its middle held. A reconstruction may have been missed, and no other thickness was tried.", "The remaining notes are on the crystal's structure and ground state.", "Tb is calculated as trivalent, with its 4f electrons held in the core, so their moment and levels are left out. Its PAW file is pslibrary's, regenerated with an added f projector that was set by agreement with VASP.", "A non-collinear magnetic order, of which none was calculated, may be lower.", "r²SCAN can give a metal moments that are too large, or that the real one lacks, and can choose the wrong order."], "caution": "The crystal's structure or ground state is in some doubt; see the notes after the results.", "values": {"mean_surface_energy_J_per_m2": 1.76, "work_function_eV": [4.3, 4.37], "mean_tensile_surface_stress_averaged_over_directions_N_per_m": 0.7, "outer_atoms_move_out_from_slab_middle_A": [{"Mn": 0.12}, {"Al": 0.04}], "moment_within_spheres_of_topmost_atoms_μB": [{"Mn": 3.86}, {"Mn": 2.96}], "their_moment_within_spheres_in_the_crystal_μB": [{"Mn": 2.75}, {"Mn": 2.75}]}, "structure": {"cell": {"a": 8.897, "c": 5.088}, "sites": [["Tb", "2a", 0, 0, 0], ["Mn", "8f", 0.25, 0.25, 0.25], ["Al", "8i", 0.3423, 0, 0], ["Al", "8j", 0.2787, 0.5, 0]], "relaxed_in": "r²SCAN", "starting_structure": "a calculated one from the Materials Project", "slab": {"atoms": 52, "thickness_A": 12.6, "surface_cell": {"a": 5.09, "b": 12.58, "gamma": 90.0}}}, "ground_state": {"method": "r²SCAN", "program": "our DFT code", "energy_above_hull_meV_per_atom": 0, "magnetic_order_without_4f_moments": "antiferromagnetic"}, "notes_on_the_results": {"notes": ["Another cut of this face gives 1.77 J/m².", "The remaining notes are on the crystal's structure and ground state.", "Against the structure on which the magnetic orders were first compared, the lowest one's relaxation strains the crystal by up to 2.2% and shifts atoms by up to 0.04 Å."]}, "run_times": {"this_property": ["The learned potential PET-OMat, first guess at the structure, which DFT may not use (26 atoms): 10 s on 4 vCPUs (AMD EPYC).", "The learned potential PET-OMat, screening and relaxations of candidate slabs, 4 runs: from 52 s (at most 96 atoms, 1 face) to 3.1 min (at most 191 atoms, 6 faces) on 16 vCPUs (AMD EPYC), summing to 6.2 min.", "Our DFT code, r²SCAN relaxation in a fixed cell, 5 runs (spin-polarised, cell with vacuum, 5 steps): from 1.9 min (52 atoms, 24 k-points) to 6.2 min (78 atoms, 20 k-points) on 16 vCPUs (AMD EPYC), summing to 17 min.", "Our DFT code, r²SCAN single point, 8 runs (spin-polarised): from 58 s (26 atoms, 616 k-points) to 9.2 min (78 atoms, 42 k-points, cell with vacuum) on 16 vCPUs (AMD EPYC), summing to 26 min.", "Together these used 13 vCPU-hours.", "These runs were for 5 cuts of its faces together."]}}